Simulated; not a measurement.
{"formula": "Tb2SiCl2", "space_group": "P-3m1", "property": "point defect", "of": {"defect": "O on Cl's site"}, "method": {"name": "HSE06 supercell at one k-point, with the atoms held where r²SCAN+rVV10 left them after a search in PBEsol, and corrected for its size", "program": "VASP 6.6.1, with our DFT code for the band gap and the permittivities, and pydefect 0.10.1 for the correction", "known_error": "Only two deep acceptors' levels were checked, which were 0.06 and 0.13 eV deeper than measured; those tests had no host whose gap r²SCAN closes."}, "notes": ["Charges from +1 to −1 were calculated, in a supercell of 50 atoms whose images lie 10.7 Å apart. There, at one mean-value k-point, away from Γ, VASP relaxed eight defect structures with PBEsol, and then, with r²SCAN+rVV10, the best at each charge that the defect held. A relaxation stops, often at its first step in the second functional, once it is predicted to gain under 4 meV more in the first or 8 meV in the second, and that gain is counted. One that runs out of steps may have up to 50 meV left. The size correction (after Kumagai and Oba) uses a static permittivity of 6 to 36 by axis, from our DFT code's perturbation theory with r²SCAN. That functional gives this crystal next to no gap, so the permittivity is a rough one, from a coarse k-mesh that avoids the points of high symmetry.", "A shallow level's depth isn't the hybrid's own, since the model takes its mass and permittivity from the study in r²SCAN.", "The remaining notes are on the crystal's structure and ground state.", "Tb is calculated as trivalent, with its 4f electrons held in the core, so their moment and levels are left out. Its PAW file is pslibrary's, regenerated with an added f projector that was set by agreement with VASP."], "caution": "Some of these results are doubtful; see the notes after them.", "values": {"host_band_gap_eV": 0.19, "stable_charges": [0, -1], "transition_levels": [{"charges": "0/-1", "above_valence_band_eV": 0.03, "below_conduction_band_eV": 0.16, "kind": "shallow acceptor"}]}, "structure": {"cell": {"a": 4.056, "c": 9.167}, "sites": [["Tb", "2d", "1/3", "2/3", 0.1772], ["Si", "1a", 0, 0, 0], ["Cl", "2d", "1/3", "2/3", 0.6533]], "relaxed_in": "r²SCAN+rVV10", "starting_structure": "a calculated one from the Open Quantum Materials Database"}, "ground_state": {"method": "r²SCAN+rVV10", "program": "our DFT code", "energy_above_hull_meV_per_atom": 0, "magnetic_order_without_4f_moments": "none"}, "notes_on_the_results": {"notes": ["VASP then ran HSE06 on two of the defect's structures and on the perfect cell, with the atoms held. Those are the states that were stable in r²SCAN or might become so, and the hybrid hasn't tested any other charge. The valence-band top is the perfect cell's highest level, moved by r²SCAN's step from its k-point to the true top, and the gap of 0.2 eV is HSE06's by our DFT code. The 4f electrons of Tb are held in the core, so any band edge, level or trapping that they would bring is left out.", "As the Fermi level rises through the gap, the defect's charge goes from 0 to −1. (0/−1) is shallow: no deeper state of its hole was found, and a hydrogen-like model with a calculated band mass of 0.86 free-electron masses binds it by roughly 0.03 eV. No positive state was found to be stable in the gap.", "Counting from the valence-band top, the study from r²SCAN+rVV10's energies, in the same gap, has (0/−1) shallow, about 0.03 eV from the valence-band top by a hydrogen-like model.", "At a charge of −1, it has 3 Tb at 2.21 Å, where Cl had 3 Tb at 2.81 Å, and lies 0.7 Å off the site.", "In HSE06 some of the charge is in a band at a charge of 0, so that state is left out.", "These further numbers aren't settled. A state at a charge of 0 isn't counted, since some of the charge is in a band. If it is counted, then by HSE06's own states, at 0 and −1, (0/−1) lies 0.02 eV above the valence-band top. The energy of so spread a hole depends on the cell. At its one k-point, the perfect crystal's highest filled level lies 0.22 eV below the valence-band top, and the hole gains up to 0.10 eV by exchange with itself.", "With so narrow a gap in r²SCAN the bands are far from parabolic, so the band mass is rough, and so is a shallow level's depth. Only the nearest neighbours are listed, so longer bonds may be left out.", "In r²SCAN+rVV10 the crystal's bands meet or nearly do, so its step to the valence-band top is rough.", "The remaining notes are on the crystal's structure and ground state.", "The ground state's bands, in r²SCAN+rVV10, touch or overlap only slightly, and that functional can close a real gap."]}, "run_times": {"this_property": ["Our DFT code, r²SCAN single point, 2 runs (5 atoms): 5 s (72 k-points) and 11 s (882 k-points) on 4 vCPUs (Intel Xeon).", "Our DFT code, r²SCAN single point with band energies, 3 runs (5 atoms): from 5 s (196 k-points, bands at 4 k-points) to 18 s (450 k-points, bands at 207 k-points) on 4 vCPUs (Intel Xeon), summing to 30 s.", "Our DFT code, r²SCAN single point with band energies (5 atoms, 450 k-points, bands at 640 k-points): 15 s on 16 vCPUs (Intel Xeon).", "Our DFT code, HSE06 single point (5 atoms, 144 k-points): 20 s on 16 vCPUs (Intel Xeon).", "Our DFT code, HSE06 single point with band energies (5 atoms, 144 k-points, bands at 6 k-points): 51 s on 16 vCPUs (Intel Xeon).", "Our DFT code, r²SCAN DFPT permittivity and Born charges with their ground state (5 atoms, 81 k-points): 1.9 min on 4 vCPUs (Intel Xeon).", "Our DFT code, r²SCAN DFPT Γ-point phonons with their ground state (5 atoms, 81 k-points): 2.8 min on 4 vCPUs (Intel Xeon).", "pydefect, finite-size charge corrections, 8 runs: 2 to 4 s each on 4 vCPUs, summing to 23 s.", "Its runs, timed or not, include those on the perfect crystal, and the semilocal search for the defect's structures."]}}